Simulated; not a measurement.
{"fragment": "CH3N", "formula": "CH3N", "face": "NiSi(111)", "about": "Part of a network of reactions for the thermal atomic layer deposition of NiSi on itself. The slab was cut from the crystal at rev-vdW-DF2's lattice (a = 5.156, b = 3.364, c = 5.600 Å), and is 8.2 Å thick, with its lowest 57% of atoms held and Ni and Si outermost. In rev-vdW-DF2 it had the lowest surface energy, by only 1 to 3%, of 39 endings of 9 low-index faces that aren't polar, each in its smallest cell, at chemical potentials midway between those of the film's equilibria with its two neighbouring solids. In rev-vdW-DF2's tests of this slab with Cl, CO and an adatom, a finer k-mesh than the energies' moved an energy of adsorption by up to 0.01 eV (0.8%), a wider cell (where the site was the same) by 0.009 eV (0.7%), and more held layers by 0.03 eV (2.3%), where the percentages are of those energies' mean size.", "method": "Plane-wave PAW DFT. rev-vdW-DF2 made the structures and vibrations, from starts that learned potentials proposed, and r²SCAN+rVV10, optB88-vdW and RPBE are single points on those structures. optB88-vdW is close kin to rev-vdW-DF2, so their agreement shows little, and RPBE has no dispersion, so it binds large fragments too weakly. A star marks what is adsorbed. Each fragment is alone in its cell on a clean face, where a film that grows is crowded and rough. Energies are electronic, with no zero-point energy unless they say so. The slab is Ni42Si48, with its lowest 51 atoms held, in a cell of 1.16 nm² by 25 Å, with a dipole correction. Its k-mesh is 2×2 shifted for structures and 3×3 shifted for energies, which are extrapolated from a Gaussian smearing of 0.2 eV. Each energy had a search for lower electronic states. rev-vdW-DF2's also tested for a magnet, and the other methods have spin only where it found one. Free molecules and solids were relaxed in rev-vdW-DF2 too, in cells and meshes of their own, and each method has one cutoff for them and the slab. Atoms count as bonded within 1.22 times the sum of their covalent radii plus 0.1 Å, and hollows of different stacking aren't told apart. Wavenumbers are with the slab held still, so by the reduced mass the stretch of a bond to one of its atoms is too low, by up to about half where that atom is much the lighter.", "search": "The learned potential PET-MAD relaxed 40 starts, which were made by docking it at random sites. It then tried 16 changes to the lowest. Another learned potential relaxed 96 more starts. DFT relaxed 4 of the proposed structures.", "known_errors": ["Against 9 binding energies of H, O and small molecules on Ru, Rh and Ir, derived from measurements, the mean absolute error was 0.33 eV (29% of the mean size) in rev-vdW-DF2, 0.49 (43%) in r²SCAN+rVV10, 0.33 (29%) in optB88-vdW and 0.29 (25%) in RPBE. In rev-vdW-DF2, all of them were too strong. RPBE's error is mostly that of NH₃ and two alkanes, which it binds too weakly or not at all. In rev-vdW-DF2, 7 differences between them of over 0.2 eV (0.61 on average) were 25% off, and 100% had the right sign. So rev-vdW-DF2 missed our pass mark (0.2 eV and 25%, with differences under 50% off and 85% right in sign). Trends between faces are barely tested. No measured case had a halogen, a precursor or a large ligand, or was on Mo or a compound.", "A random 75 early fragments were searched again, about three times as hard and from another seed. In rev-vdW-DF2 that found a state over 0.1 eV lower (3% of a mean formation energy) in 6 of them, by at most 0.8 eV. The larger ones among them had had about 50 to 65 starts on PET-MAD, where later ones have 112."], "first_starts_that_became_something_else_on_PET-MAD": {"HCN* + 2 H*": 2}, "formation_energy_eV": {"reaction": "CH4(g) + NH3(g) → CH3N* + 2 H2(g)", "rev-vdW-DF2": 0.11, "r²SCAN+rVV10": 0.15, "optB88-vdW": 0.03, "RPBE": 0.87, "range": "0.84 eV, 290% of their mean size (0.12 eV without RPBE)", "signs": "too near zero to tell"}, "in_rev-vdW-DF2": {"bonded": "N to 2 Si", "bonds_to_the_slab_Å": {"N5–Si(s)": [1.76, 1.77]}, "own_bonds_Å": {"C1–H2": 1.1, "C1–H3": 1.1, "C1–H4": 1.11, "C1–N5": 1.46}, "bader_charge_e": -1.45, "bader_charges_e": {"C1": 0.34, "H2": 0.02, "H3": 0.02, "H4": 0.0, "N5": -1.83}, "work_function_eV": {"clean": 4.92, "with_it": 4.65}, "largest_move_of_a_slab_atom_Å": 0.16, "wavenumbers_cm-1": "109 116 182 262 424 592 1067 1093 1119 1394 1423 1436 2872 2958 3000", "poses_and_their_eV_above_it_on_the_structures_mesh": [["N to 2 Si", 0.0], ["N to 3 Si", 0.38], ["N to 1 Ni and 2 Si", 0.53]], "structure_Å": "C1 0.00 0.00 2.14; H2 0.79 -0.16 2.89; H3 -0.71 0.75 2.53; H4 -0.55 -0.95 2.01; N5 0.58 0.46 0.89; Si(s) -0.11 1.61 -0.25; Si(s) 1.61 -0.48 -0.20"}, "run_times": ["a search for a fragment's poses with the learned potential PET-MAD (95 atoms): 240 s on 16 vCPUs (AMD EPYC).", "relaxations with a learned potential, and not DFT (95 atoms): 15 s on one shared H100.", "rev-vdW-DF2 relaxation of a slab, 5 runs (90 to 95 atoms): 40 to 159 s each on 16 vCPUs (AMD EPYC).", "rev-vdW-DF2 single point on a slab, with a search for lower electronic states, 3 runs (90 to 95 atoms): 27 to 430 s each on 16 vCPUs (AMD EPYC).", "r²SCAN+rVV10 single point on a slab, with a search for lower electronic states, 2 runs (90 to 95 atoms): 126 to 264 s each on 16 vCPUs (AMD EPYC).", "optB88-vdW single point on a slab, with a search for lower electronic states, 2 runs (90 to 95 atoms): 44 to 85 s each on 16 vCPUs (AMD EPYC).", "RPBE single point on a slab, with a search for lower electronic states, 2 runs (90 to 95 atoms): 29 to 66 s each on 16 vCPUs (AMD EPYC).", "rev-vdW-DF2 force constants of an adsorbate by finite differences in the DFT code (95 atoms): 663 s on 16 vCPUs (Intel Xeon)."]}